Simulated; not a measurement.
{"formula": "SrSn3Se4", "space_group": "Pm", "property": "large polarons", "method": {"name": "r²SCAN+rVV10, by Fröhlich's model and Feynman's solution of it, from the band masses, the Born charges and the vibrations at Γ, with the response to a field in r²SCAN", "program": "dft", "known_error": "In our tests on six simple semiconductors and halides, the electrons' coupling lay within 20% of the value that follows from measurements in five (listed by Devreese, arXiv:cond-mat/0004497) and was half of it in CuCl (whose measured phonon we took from memory), and holes, edges of d or f bands and compounds of Pb, Bi or Po weren't tested."}, "notes": ["Spin–orbit coupling is left out. Where an edge is made of the levels of Sn or Se, other than s levels, it can change that carrier's mass severalfold, and the other values change with the mass.", "Masses are in electron masses, at the polar phonons' energy from each band edge, and α is the Fröhlich coupling. The model leaves out short-range forces, which can trap a carrier whatever its α.", "Here k is in the reciprocal vectors of the cell that is given."], "caution": "Some of these results are doubtful; see the notes after them.", "values": {"electron_frohlich_coupling": 0.569, "electron_polaron_binding_meV": 11, "electron_polaron_mass_m_e": 0.22, "hole_frohlich_coupling": 0.696, "hole_polaron_binding_meV": 13, "hole_polaron_mass_m_e": 0.26, "mean_longitudinal_polar_phonon_meV": 19}, "structure": {"cell": {"a": 4.446, "b": 4.222, "c": 11.818, "beta": 91.96}, "sites": [["Sr", "1a", 0, 0, 0], ["Sn", "1a", 0.2247, 0, 0.5064], ["Sn", "1b", 0.5238, 0.5, 0.7308], ["Sn", "1b", 0.7349, 0.5, 0.2398], ["Se", "1a", 0.3324, 0, 0.2499], ["Se", "1a", 0.9318, 0, 0.7358], ["Se", "1b", 0.4928, 0.5, 0.9598], ["Se", "1b", 0.8277, 0.5, 0.4642]], "relaxed_in": "r²SCAN+rVV10", "starting_structure": "a calculated one from the Open Quantum Materials Database"}, "ground_state": {"method": "r²SCAN+rVV10", "program": "dft", "energy_above_hull_meV_per_atom": 31, "magnetic_order": "none"}, "notes_on_the_results": {"notes": ["ε∞ is 13.34 and ε₀ is 35.1, and 1/ε∞ − 1/ε₀, as a mean over directions, is 0.0461. The longitudinal polar modes that screen most lie between 8 and 24 meV.", "Electrons, at a point near k = (0, 0.39, 0): the conductivity mass is 0.20, and α uses ⟨√m⟩² = 0.20. Summed over the polar modes, α is 0.57, and with a mean phonon of 18 meV the length √(ħ/2mω) is 32.4 Å. The polaron is bound by 10.6 meV, and its mass is 0.22. Another valley at the zone-boundary point k = (0.5, 0, 0), 0.06 eV further from the gap, is left out.", "Holes, at the zone-boundary point k = (0.5, 0, 0): the conductivity mass is 0.22, and α uses ⟨√m⟩² = 0.27. Summed over the polar modes, α is 0.70, and with a mean phonon of 18 meV the length √(ħ/2mω) is 27.8 Å. The polaron is bound by 12.8 meV, and its mass is 0.26. With the band's anisotropy, the coupling is taken to add to the polaron's mass as α = 0.84 would in a round band. By direction and band, the masses run from about 0.14 to 1.5 or more, so one mass stands for them only roughly.", "With so narrow a calculated gap, ε∞ and a light band's mass can be far off, and the polarons' values with them.", "The remaining notes are on the crystal's structure and ground state.", "At its size, the gap in r²SCAN+rVV10 is typically 20 to 40% too narrow, by our tests, and can be under half the real one."]}, "run_times": {"this_property": ["r²SCAN+rVV10 finite-difference Γ-point phonons with their ground state (8 atoms, 196 k-points): 2.2 min on 16 vCPUs (AMD EPYC).", "r²SCAN DFPT permittivity and Born charges with their ground state (8 atoms, 196 k-points, 1,050-point k-mesh for the density and further k-points of its own for the field's response): 1.7 min on 16 vCPUs (AMD EPYC).", "r²SCAN+rVV10 single point with band energies, 2 runs (8 atoms, 100 k-points): 9 s (bands at 197 k-points) and 17 s (bands at 105 k-points) on 16 vCPUs (AMD EPYC).", "r²SCAN+rVV10 single point with band energies, 4 runs (8 atoms, 100 k-points): from 13 s (bands at 10 k-points) to 17 s (bands at 5 k-points) on 4 vCPUs (AMD EPYC), summing to 61 s.", "Together these used 74 vCPU-minutes."]}}